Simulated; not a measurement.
{"formula": "Na3VO3Se", "space_group": "R3c", "property": "refractive index and optical absorption", "method": {"name": "r²SCAN by independent particles, moved to HSE06's gap, without excitons, local fields, phonons or spin–orbit coupling", "program": "dft", "known_error": "In our tests on 54 crystals with direct gaps over 1.2 eV, it missed the refractive index measured below the gap by 3% on average, while Abbe numbers were about a quarter too high, and absorption near the edge was often only half the measured."}, "notes": ["The onsets share the error of HSE06's gap. In our tests on 35 oxides of early transition metals to which it gave over 4 eV, HSE06's gap was always wider than the measured one, mostly an edge of absorption, by 1.0 eV on average.", "The remaining notes are on the crystal's structure and ground state.", "In a chromate or an alkali metal's vanadate, the gap in r²SCAN can be too wide, as four were by 15 to 23% in our tests."], "caution": "Some of these results are doubtful; see the notes after them.", "values": {"refractive_index_at_long_wavelengths": 1.92, "electronic_permittivity": 3.7, "refractive_index_at_589_nm": 2.0, "refractive_index_at_589_nm_by_polarisation": {"across c": 1.93, "along c": 2.12}, "birefringence_at_long_wavelengths": 0.132, "birefringence_at_589_nm": 0.186, "abbe_number": 17, "onset_of_direct_absorption_at_1_per_μm_eV": 4.09, "onset_above_band_gap_eV": 0.0, "onset_of_direct_absorption_at_10_per_μm_eV": 4.12, "direct_absorption_at_589_nm_per_μm": 0, "efficiency_of_an_ideal_solar_cell_0.5_μm_thick_by_direct_absorption_percent": 0.0}, "structure": {"cell": {"a": 8.665, "c": 12.248}, "sites": [["Na", "18b", 0.0025, 0.3187, 0], ["V", "6a", 0, 0, 0.2866], ["O", "18b", 0.147, 0.4809, 0.4944], ["Se", "6a", 0, 0, 0.0936]], "relaxed_in": "r²SCAN", "starting_structure": "a calculated one, made by putting other elements into a structure from the Materials Project or the Crystallography Open Database and relaxing it with the learned potential PET-OMat"}, "ground_state": {"method": "r²SCAN", "program": "dft", "energy_above_hull_meV_per_atom": 0, "magnetic_order": "none"}, "notes_on_the_results": {"notes": ["Every transition is moved up by 0.93 eV, which makes the least direct gap 4.09 eV, as in HSE06. That is also its band gap.", "The transition across r²SCAN's least direct gap, at Γ, is weak: its Kane energy 2|p|²/m is 0.50 eV, as a mean over polarisations (0.01 across c and 1.5 along c). Several states lie at each end, and the Kane energy is summed over those at one end. The first transition at that point whose mean Kane energy is 1 eV or more lies 1.78 eV higher. But absorption is strong just above that gap, so the transition across the least direct gap doesn't describe the edge.", "The polarisations' onsets lie close together: their spread, from where one reaches 1 per μm to where all do, is 0.01 eV.", "Up to 11 eV, the mean ε₂, smoothed by 0.1 eV, has 7 peaks, of which the lowest in energy and the most prominent are 5.1 at 4.3 eV, 9.0 at 6.0 eV, 5.2 at 7.3 eV and 4.9 at 9.1 eV.", "Spin–orbit coupling, which is left out, narrows the band gap by 0.08 eV, and may move the onsets by as much."]}, "run_times": {"this_property": ["HSE06 single point with band energies (16 atoms, 3×3×3 k-mesh, bands at 6 k-points): 33 s on 16 vCPUs (AMD EPYC).", "r²SCAN single point with independent-particle optics (16 atoms, 80 k-points, 139 bands, k·p interpolation between the k-points): 59 s on 4 vCPUs (AMD EPYC).", "r²SCAN single point with independent-particle optics (16 atoms, 80 k-points, 1 k-point for the optics, 38 empty bands): 21 s on 4 vCPUs (AMD EPYC).", "Together these used 14 vCPU-minutes."]}}